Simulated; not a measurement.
{"formula": "Rb3CrF6", "space_group": "Fm-3m", "property": "electric field gradients and quadrupole couplings", "method": {"name": "r²SCAN+U (U = 1 eV on Cr)", "program": "dft", "known_error": "In our tests on 74 crystals, none a known magnet or with a U, 83 quadrupole couplings lay typically 10% from the measured ones, but small ones can be far off, and in four salts with nearly degenerate d orbitals Fe's Mössbauer splittings were mostly 1.6 to 3 times too large."}, "notes": ["The gradients are for atoms at rest. Vzz is the tensor's principal value of largest size. A site's number counts its element's sites in the structure's order.", "The gradients are those of the magnetic state, whose order, uneven filling of the orbitals or slight distortion can give a site a gradient or an asymmetry that the structure's symmetry forbids. Where it makes a site's atoms differ, the largest is given.", "The remaining notes are on the crystal's structure and ground state.", "In our tests on five chlorides and bromides, the gap in r²SCAN with a U was up to 1.5 eV too narrow. We have tested no fluoride, whose gap may be several eV too narrow.", "r²SCAN+U can choose the wrong magnetic order, or give one to a crystal that really has none."], "caution": "The crystal's structure or ground state is in some doubt; see the notes after the results.", "structure": {"cell": {"a": 9.035}, "sites": [["Rb", "4a", 0, 0, 0], ["Rb", "8c", 0.25, 0.25, 0.25], ["Cr", "4b", 0.5, 0.5, 0.5], ["F", "24e", 0.2884, 0, 0]], "relaxed_in": "r²SCAN+U (U = 1 eV on Cr)", "starting_structure": "a calculated one from the Materials Cloud three-dimensional crystals database, as copied in the data set Massive Atomic Diversity"}, "values": {"sites": {"Rb1": {"Vzz_1e21_V_per_m2": 0.0}, "Rb2": {"Vzz_1e21_V_per_m2": 0.0}, "Cr": {"Vzz_1e21_V_per_m2": 0.0}, "F": {"Vzz_1e21_V_per_m2": 6.42, "asymmetry": 0.0, "Vzz_axis": "along ⟨100⟩ (towards a neighbouring Cr)"}}}, "ground_state": {"method": "r²SCAN+U", "program": "dft", "energy_above_hull_meV_per_atom": 13, "magnetic_order": "ferromagnetic", "kind_of_order_is_decided_in_this_method": false}, "notes_on_the_results": {"notes": ["Among the atoms of F, Vzz lies along 3 different directions.", "By Löwdin's projections, F's p orbital along the axis of Vzz holds 1.84 electrons, and the two across it 1.95 each on average. These counts move charge from anions to cations, so they compare only between sites with like neighbours, and to about 0.03 electron. In our tests an imbalance of under 0.2 electron followed the gradient poorly.", "The remaining notes are on the crystal's structure and ground state.", "The crystal lies 13 meV per atom above another structure of this formula, one built by analogy with a form of Na₃CrF₆, in space group P2_1/c.", "The magnetic order is undecided, since the lowest states are too close to rank with confidence."]}, "run_times": {"this_property": ["r²SCAN+U single point with electric field gradients (10 atoms, 6×6×6 k-mesh, spin-polarised): 11 s on 4 vCPUs (AMD EPYC).", "r²SCAN+U single point (10 atoms, 6×6×6 k-mesh, spin-polarised): 14 s on 4 vCPUs (AMD EPYC).", "Together these used 1.7 vCPU-minutes."]}}